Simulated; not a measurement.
{"reaction": "[Hf(C₅H₇O₂)(OH)₃(H₂O)] + C₅H₈O₂ ⇌ [Hf(C₅H₇O₂)₂(OH)₂(H₂O)] + H₂O", "what": "Exchange of hydroxide, oxide or water for C₅H₈O₂, to give Hf(IV) with 2 × acetylacetonate, at a net charge of 0", "ligand": {"name": "acetylacetonate", "as_a_neutral_molecule": "C₅H₈O₂", "SMILES_without_its_movable_protons,_and_with_its_donors_numbered": "CC(=[O:1])[CH-:3]C(C)=[O:2]"}, "about": "An equilibrium in water at 25 °C and infinite dilution, of the sort that decides what wet etches, cleans and polishes dissolve and keep in solution. A complex here has one central atom, and is given in its lowest form found, with whatever number of bound waters that has. Ions and ligands are crossed to fill series, so many of these species would really precipitate, polymerise or react further, or form too slowly to be seen, and none of that is considered.", "series": ["Exchange of hydroxide, oxide or water for C₅H₈O₂, to give M(IV) with 2 × acetylacetonate, at a net charge of 0", "Exchange of hydroxide, oxide or water for L, with a charge of 0, to give Hf(IV) with 2 × L, at a net charge of 0", "Exchange of hydroxide, oxide or water for C₅H₈O₂, to give Hf(IV) with n × acetylacetonate, at a net charge of 0", "Exchange of hydroxide, oxide or water for C₅H₈O₂, to give Hf(IV) with 2 × acetylacetonate, at a net charge of q"], "method": {"solvent": "There are two models of the water, both inside a continuum. The fuller one gives each solute 12 explicit outer waters, beyond any that are bound to its centre. The other has no outer waters. The continuum has no hydrogen bonds, and hydrates small or highly charged ions too weakly, so without outer waters a reaction that neutralises charge is often too favourable by many powers of ten.", "structures": "The learned potential OrbMol-v2, with a cheap continuum and corrections from DFT, searched the number of bound waters, the donors, the protons' places, the shape and the conformation. The lowest forms were then relaxed in B3LYP-D4 by PySCF, in C-PCM water with SMD's radii, with def2-SVP on H to F, def2-TZVP on heavier atoms (less the main groups' f functions), and diffuse functions on N, chalcogens and halogens. They were ranked by their free energy in ωB97M-V, the main method, less 8 kJ/mol for each bound water, which is our estimate of its gain from outer waters. The lowest was given outer waters, as were any close second and any likely form with one or two more bound waters, which may last only among outer ones. The lowest of those was then taken, by that method and the potential's vibrations, or by DFT's own where those were in doubt. It's used in every method. The model with no outer waters uses the form from which that cluster was begun, which needn't be its own lowest. Except under its clusters, a species is described below as it is with no outer waters.", "outer_waters": "The learned potential searched about 250 arrangements of the outer waters on that form, and B3LYP-D4 relaxed the whole of the likeliest cluster in which the solute keeps its protons and ligands. Its vibrations are from one-sided differences of DFT's forces, less the potential's estimate of their anharmonic error. A solute X has the chemical potential of X(H₂O)₁₂, less that of (H₂O)₁₂ at a twelfth of the liquid's concentration. One minimum so stands for the liquid's many arrangements. Bound waters may come off as it relaxes, which leaves more than 12 outer ones, and those further ones are subtracted at water's own chemical potential. The solute's conformation isn't searched again among the waters, so it may keep an inner hydrogen bond that they would really open. A free ligand, or an ion with only water's ligands, usually has the mean of two or three independent searches. Any CCSD(T) value with outer waters is ωB97M-V's, plus what CCSD(T) changes in the reaction without them, in which each proton is for this counted as H₃O⁺ less H₂O. There is none if a species has another form among the waters.", "free_energies": "All methods share the terms for nuclear motion: a rigid rotor with B3LYP-D4's unscaled harmonic vibrations, from differences of its forces, with Grimme's free-rotor entropy for modes under about 100 cm⁻¹. Small imaginary wavenumbers, which waters' nearly free turns often give, count as real. The terms include the spin's multiplicity and the symmetry number, which for a complex and its clusters is that of its donors on the nearest ideal polyhedron, halved if it's chiral and its ligand isn't. A linear complex has the whole molecule's, if that is larger. Other forms, conformers and orbital degeneracy aren't counted. Solutes are at 1 mol/L, and water is the pure liquid.", "stand_ins": "So it searched again, with a closed-shell element standing in for the centre, for the outer waters of [Hf(C₅H₇O₂)(OH)₃(H₂O)], and for the outer waters of [Hf(C₅H₇O₂)₂(OH)₂(H₂O)]. DFT relaxed both results with the real element, and the second was taken if it was clearly lower or a new form.", "open_forms": "Where one of the free ligand's lowest forms was closed by a hydrogen bond from an acidic OH, its open conformers were searched too, and the lowest was also given outer waters, unless it lay far higher.", "energies": "Final energies are single points by PySCF, in the def2-TZVPD basis with density fitting, in SMD's continuum of water at 25 °C, with SMD18's radii for Br and I and at least 2 Å for each metal. Elements past Kr have def2's scalar-relativistic core potentials, and there is no other relativity, no spin–orbit coupling and no counterpoise correction. The second continuum is C-PCM, with 1.2 times the van der Waals radii (1.32 Å for H, and at least 2.4 Å for metals) and no surface tensions. The values in a vacuum are on the same structures. There most ions with two or more negative charges don't bind their last electrons, which only the basis holds in.", "water": "With outer waters, a water molecule's chemical potential is the step from (H₂O)₁₂ to (H₂O)₁₃, by the means of about 16 searches of each. Without them, it's that of one molecule in the continuum, at 55.34 mol/L.", "properties": "Charges, spins and Wiberg's bond orders are of ωB97M-V's orbitals in SMD, in intrinsic atomic orbitals that are built on the free atoms' Hartree–Fock orbitals. The frontier levels are that calculation's too, where the lowest empty one is often a diffuse state, and the dipole is about the centre of mass.", "tests": "Of 464 species that were searched again with twice the starts, 13 came out over 14 kJ/mol lower with outer waters, which is 2.5 powers of ten in a constant, and 13 as much higher. The largest fall was 25 kJ/mol. Of 925 searches of outer waters on ions that had several, 1 ended over 25 kJ/mol above their middle one, or the lower of two. Such a stray is left out, but wouldn't be noticed in a complex with a ligand, which nearly always has only one. In 189 reactions with no outer waters, ωB97M-V/def2-QZVPPD was 2.9 kJ/mol from the main method on average (4.2% of their free energies' mean size). In 189 reactions with no outer waters, ωB97M-V by Psi4 was 0.9 kJ/mol from the main method on average (1.3% of their free energies' mean size).", "runs": "The runs below include those on rival forms, whose warnings needn't apply to the forms that are used."}, "results": [{"model": "with 12 outer waters", "equation": "[Hf(C₅H₇O₂)(OH)₃(H₂O)] + C₅H₈O₂ ⇌ [Hf(C₅H₇O₂)₂(OH)₂(H₂O)] + H₂O", "known_error": "We found too few measured constants of this sort to check it. As a rough guide, this is the check of our binding constants. Against 553 binding constants that were measured, or follow from measured constants, ωB97M-V's values with 12 outer waters were 2.5 powers of ten off on average (50% of their mean size), with a mean error of +1.8.", "scatter": "Independent searches of one solute's outer waters scatter by about 6 kJ/mol, which here is a standard deviation of about 1.5 in the value.", "log₁₀ K of exchange": {"ωB97M-V": 6.0, "PBE0-D3(BJ)": 5.4, "r²SCAN-D4": 7.5}, "agreement": "The 3 methods agree in sign, and span 2.1, or 35% of ωB97M-V's value. They share the structures and the model of the water, whose errors aren't in that spread."}, {"model": "with no outer waters", "equation": "[Hf(C₅H₇O₂)(OH)₃(H₂O)] + C₅H₈O₂ ⇌ [Hf(C₅H₇O₂)₂(OH)₂(H₂O)] + H₂O", "known_error": "We found too few measured constants of this sort to check it. As a rough guide, this is the check of our binding constants. Against 553 binding constants that were measured, or follow from measured constants, ωB97M-V's values with no outer waters were 9.3 powers of ten off on average (185% of their mean size), with a mean error of +9.3.", "log₁₀ K of exchange": {"ωB97M-V": 3.0, "PBE0-D3(BJ)": 3.4, "r²SCAN-D4": 5.2, "LC-ωPBE-D3(BJ)": 1.0}, "agreement": "The 4 methods agree in sign, and span 4.2, or 140% of ωB97M-V's value. They share the structures and the model of the water, whose errors aren't in that spread.", "in_another_continuum": {"ωB97M-V in C-PCM": 4.3}}], "free_energy's_parts_kJ_per_mol": {"ωB97M-V energy in a vacuum": -109.4, "ωB97M-V SMD solvation": 55.8, "B3LYP-D4 nuclear motion, with spin and symmetry": 36.5, "total with no outer waters": -17.1, "ωB97M-V change to the model with outer waters": -17.1, "total with 12 outer waters": -34.2}, "species": [{"species": "[Hf(C₅H₇O₂)(OH)₃(H₂O)]", "spin": "singlet", "coordination_number": 6, "shape": "distorted octahedral", "opposite_each_other": ["H₂O and OH", "OH and carbonyl O of C₅H₇O₂", "OH and carbonyl O of C₅H₇O₂"], "bonds_to_the_centre": [{"donor": "carbonyl O of C₅H₇O₂", "B3LYP-D4_lengths_Å": [2.17, 2.173], "ωB97M-V_bond_orders": [0.45, 0.45]}, {"donor": "OH", "B3LYP-D4_lengths_Å": [2.015, 2.018, 2.021], "ωB97M-V_bond_orders": [0.84, 0.82, 0.81]}, {"donor": "H₂O", "B3LYP-D4_lengths_Å": [2.355], "ωB97M-V_bond_orders": [0.28]}], "ωB97M-V_charges_e": {"Hf": 1.7, "C₅H₇O₂": -0.42, "H₂O": 0.17, "OH, on average": -0.49}, "most_positive_proton": {"on": "O", "ωB97M-V_charge_e": 0.438, "B3LYP-D4_bond_length_Å": 0.971}, "ωB97M-V_levels_eV": {"highest filled": -9.082, "lowest empty": 0.429}, "ωB97M-V_dipole_D": 12.83, "ωB97M-V_SMD_solvation_energy_kJ_per_mol": -139.5, "B3LYP-D4_zero_point_energy_kJ_per_mol": 449.1, "symmetry_number": 1, "searched": {"relaxations by the learned potential": 660, "constitutions ranked by DFT": 57, "forms that DFT began to relax": 9}, "other_forms": [{"form": "[Hf(C₅H₇O₂)(OH)₃]", "spin": "singlet", "shape": "trigonal bipyramidal", "donors": {"carbonyl O of C₅H₇O₂": 2, "OH": 3}, "free_energy_above_it_with_no_outer_waters_kJ_per_mol": {"ωB97M-V": 22.9, "PBE0-D3(BJ)": 15.3, "r²SCAN-D4": 21.4, "LC-ωPBE-D3(BJ)": 18.8}}], "forms_compared_with_outer_waters": {"about": "Each is from its own search, and as DFT left it. Their free energies are by ωB97M-V and the learned potential's vibrations, and are unsure by about 10 kJ/mol. ", "forms": [{"form": "[Hf(C₅H₇O₂)(OH)₃(H₂O)]", "spin": "singlet", "shape": "octahedral", "donors": {"carbonyl O of C₅H₇O₂": 2, "H₂O": 1, "OH": 3}, "free_energy_kJ_per_mol": 0}, {"form": "[Hf(C₅H₇O₂)(OH)₃(H₂O)₂]", "spin": "singlet", "shape": "capped octahedral", "donors": {"carbonyl O of C₅H₇O₂": 2, "H₂O": 2, "OH": 3}, "free_energy_kJ_per_mol": 10}]}, "its_clusters_with_outer_waters": [{"hydrogen_bonds_given_to_the_outer_waters": 4, "hydrogen_bonds_taken_from_them": 6, "ωB97M-V_charge_on_them_e": -0.08, "B3LYP-D4_bonds_to_the_centre_Å": {"carbonyl O of C₅H₇O₂": [2.165, 2.187], "OH": [2.005, 2.021, 2.084], "H₂O": [2.275]}, "ωB97M-V_chemical_potential_less_that_with_no_outer_waters_kJ_per_mol": -17.3}]}, {"species": "C₅H₈O₂", "spin": "singlet", "the_ligands'_movable_protons_are_on": {"C": 1}, "ωB97M-V_most_negative_donor's_charge_e": -0.54, "ωB97M-V_levels_eV": {"highest filled": -9.901, "lowest empty": 1.082}, "ωB97M-V_dipole_D": 7.4, "ωB97M-V_SMD_solvation_energy_kJ_per_mol": -44.2, "B3LYP-D4_zero_point_energy_kJ_per_mol": 316.0, "symmetry_number": 1, "searched": {"relaxations by the learned potential": 352, "constitutions ranked by DFT": 4, "forms that DFT began to relax": 10}, "other_forms": [{"form": "C₅H₈O₂", "spin": "singlet", "the_ligands'_movable_protons_are_on": {"carbonyl O": 1}, "conformation": "closed by a hydrogen bond from an acidic OH to another of its oxygens", "free_energy_above_it_with_no_outer_waters_kJ_per_mol": {"ωB97M-V": 3.9, "PBE0-D3(BJ)": -8.3, "r²SCAN-D4": -13.5, "LC-ωPBE-D3(BJ)": 9.0}}], "forms_compared_with_outer_waters": {"about": "Each is from its own search, and as DFT left it. Their free energies are by ωB97M-V and the learned potential's vibrations, and are unsure by about 10 kJ/mol. ", "forms": [{"form": "C₅H₈O₂", "spin": "singlet", "the_ligands'_movable_protons_are_on": {"C": 1}, "free_energy_kJ_per_mol": 0}, {"form": "C₅H₈O₂", "spin": "singlet", "the_ligands'_movable_protons_are_on": {"carbonyl O": 1}, "conformation": "closed by a hydrogen bond from an acidic OH to another of its oxygens", "free_energy_kJ_per_mol": 12}]}, "its_clusters_with_outer_waters": [{"hydrogen_bonds_given_to_the_outer_waters": 0, "hydrogen_bonds_taken_from_them": 3, "ωB97M-V_charge_on_them_e": -0.15, "ωB97M-V_chemical_potential_less_that_with_no_outer_waters_kJ_per_mol": 18.3}, {"hydrogen_bonds_given_to_the_outer_waters": 0, "hydrogen_bonds_taken_from_them": 4, "ωB97M-V_charge_on_them_e": -0.21, "ωB97M-V_chemical_potential_less_that_with_no_outer_waters_kJ_per_mol": 12.7}, {"hydrogen_bonds_given_to_the_outer_waters": 0, "hydrogen_bonds_taken_from_them": 4, "ωB97M-V_charge_on_them_e": -0.19, "ωB97M-V_chemical_potential_less_that_with_no_outer_waters_kJ_per_mol": 14.8}]}, {"species": "[Hf(C₅H₇O₂)₂(OH)₂(H₂O)]", "spin": "singlet", "coordination_number": 7, "shape": "pentagonal bipyramidal", "opposite_each_other": ["OH and carbonyl O of C₅H₇O₂", "OH and carbonyl O of C₅H₇O₂"], "bonds_to_the_centre": [{"donor": "carbonyl O of C₅H₇O₂", "B3LYP-D4_lengths_Å": [2.153, 2.183, 2.205, 2.23], "ωB97M-V_bond_orders": [0.47, 0.47, 0.43, 0.41]}, {"donor": "OH", "B3LYP-D4_lengths_Å": [2.023, 2.064], "ωB97M-V_bond_orders": [0.81, 0.74]}, {"donor": "H₂O", "B3LYP-D4_lengths_Å": [2.347], "ωB97M-V_bond_orders": [0.31]}], "ωB97M-V_charges_e": {"Hf": 1.68, "C₅H₇O₂, on average": -0.42, "OH, on average": -0.51, "H₂O": 0.18}, "most_positive_proton": {"on": "O", "ωB97M-V_charge_e": 0.432, "B3LYP-D4_bond_length_Å": 0.971}, "ωB97M-V_levels_eV": {"highest filled": -8.939, "lowest empty": 0.478}, "ωB97M-V_dipole_D": 8.01, "ωB97M-V_SMD_solvation_energy_kJ_per_mol": -97.1, "B3LYP-D4_zero_point_energy_kJ_per_mol": 715.1, "symmetry_number": 0.5, "searched": {"relaxations by the learned potential": 308, "constitutions ranked by DFT": 29, "forms that DFT began to relax": 8}, "other_forms": [{"form": "[Hf(C₅H₇O₂)₂(OH)₂]", "spin": "singlet", "shape": "octahedral", "donors": {"carbonyl O of C₅H₇O₂": 4, "OH": 2}, "free_energy_above_it_with_no_outer_waters_kJ_per_mol": {"ωB97M-V": -15.3, "PBE0-D3(BJ)": -23.0, "r²SCAN-D4": -15.2, "LC-ωPBE-D3(BJ)": -21.7}}], "B3LYP-D4_harmonic_wavenumbers_cm⁻¹": "9 24 35 47 63 85 93 107 112 115 127 132 143 159 167 172 174 194 199 208 215 231 232 240 254 263 293 296 351 374 407 415 423 428 433 499 544 544 551 571 575 586 636 666 671 676 677 812 814 960 962 964 968 1025 1026 1026 1028 1036 1036 1044 1048 1204 1212 1298 1307 1352 1353 1359 1359 1377 1382 1420 1421 1422 1422 1434 1435 1441 1446 1534 1556 1563 1596 1611 3033 3033 3034 3034 3108 3108 3109 3110 3157 3157 3158 3159 3224 3226 3748 3824 3834 3839", "B3LYP-D4_atoms_Å": "Hf 0.000 0.000 0.000; C 1.130 -3.062 3.172; C 0.170 -2.274 2.327; O 0.679 -1.354 1.602; C -1.207 -2.553 2.363; C -2.144 -1.800 1.646; C -3.613 -2.079 1.781; O -1.826 -0.840 0.852; H 1.883 -3.533 2.518; H 0.628 -3.834 3.768; H 1.671 -2.374 3.843; H -1.563 -3.353 3.011; H -4.126 -1.167 2.128; H -3.819 -2.902 2.478; H -4.028 -2.325 0.790; C 0.499 -3.893 -2.181; C 0.983 -2.640 -1.512; O 0.078 -1.769 -1.224; C 2.344 -2.456 -1.239; C 2.890 -1.287 -0.666; C 4.379 -1.163 -0.501; O 2.194 -0.294 -0.270; H -0.030 -3.629 -3.110; H 1.318 -4.588 -2.409; H -0.233 -4.391 -1.523; H 3.033 -3.246 -1.535; H 4.727 -0.263 -1.034; H 4.611 -1.016 0.566; H 4.917 -2.042 -0.876; O -1.527 0.950 -1.014; O 0.384 1.514 1.286; O 0.853 1.231 -1.807; H -2.404 0.706 -0.686; H 1.053 1.479 1.983; H 1.776 1.522 -1.744; H 0.320 2.004 -2.056", "forms_compared_with_outer_waters": {"about": "Each is from its own search, and as DFT left it. Their free energies are by ωB97M-V and the learned potential's vibrations, and are unsure by about 10 kJ/mol. ", "forms": [{"form": "[Hf(C₅H₇O₂)₂(OH)₂(H₂O)]", "spin": "singlet", "shape": "capped octahedral", "donors": {"carbonyl O of C₅H₇O₂": 4, "OH": 2, "H₂O": 1}, "free_energy_kJ_per_mol": 0}, {"form": "[Hf(C₅H₇O₂)₂(OH)₂]", "spin": "singlet", "shape": "octahedral", "donors": {"carbonyl O of C₅H₇O₂": 4, "OH": 2}, "free_energy_kJ_per_mol": 27}]}, "its_clusters_with_outer_waters": [{"hydrogen_bonds_given_to_the_outer_waters": 3, "hydrogen_bonds_taken_from_them": 6, "ωB97M-V_charge_on_them_e": -0.19, "B3LYP-D4_bonds_to_the_centre_Å": {"carbonyl O of C₅H₇O₂": [2.15, 2.211, 2.212, 2.216], "OH": [2.052, 2.074], "H₂O": [2.266]}, "ωB97M-V_chemical_potential_less_that_with_no_outer_waters_kJ_per_mol": -28.1}], "the_first_cluster's_B3LYP-D4_atoms_Å": "Hf 0.000 0.000 0.000; C 1.723 -3.317 2.574; C 0.626 -2.489 1.972; O 0.978 -1.385 1.427; C -0.709 -2.915 2.048; C -1.793 -2.112 1.668; C -3.193 -2.554 1.981; O -1.666 -0.976 1.077; H 2.515 -3.470 1.824; H 1.360 -4.286 2.937; H 2.174 -2.764 3.414; H -0.918 -3.869 2.528; H -3.636 -1.860 2.714; H -3.219 -3.570 2.391; H -3.810 -2.502 1.071; C 0.263 -4.133 -1.843; C 0.770 -2.788 -1.413; O -0.118 -1.910 -1.108; C 2.151 -2.536 -1.375; C 2.705 -1.283 -1.074; C 4.187 -1.060 -1.142; O 2.002 -0.265 -0.738; H -0.351 -4.018 -2.751; H 1.079 -4.838 -2.044; H -0.394 -4.539 -1.058; H 2.827 -3.342 -1.658; H 4.398 -0.240 -1.848; H 4.543 -0.734 -0.151; H 4.733 -1.960 -1.451; O -1.596 0.539 -1.172; O 0.061 1.303 1.612; O 0.670 1.881 -1.071; H -2.398 0.000 -1.107; H 0.049 0.901 2.506; H 1.635 2.108 -1.012; H 0.191 2.744 -0.969; O -2.635 2.904 -1.915; H -1.919 3.543 -1.728; H -2.223 2.025 -1.693; O -0.497 4.314 -0.755; H -0.724 4.249 0.207; H 0.138 5.040 -0.841; O -4.077 0.492 1.141; H -3.929 1.454 0.973; H -3.184 0.084 1.161; O 2.995 -0.098 2.894; H 2.978 0.830 2.576; H 2.430 -0.578 2.250; O -4.632 -0.685 -1.247; H -4.713 0.012 -1.914; H -4.514 -0.209 -0.383; O 3.236 2.690 -0.727; H 3.090 2.665 0.252; H 3.853 1.964 -0.907; O -3.703 3.165 0.607; H -2.873 3.375 1.097; H -3.412 3.110 -0.338; O -1.234 3.610 1.744; H -0.745 2.733 1.749; H -1.031 4.048 2.584; O 0.473 0.167 4.188; H 1.413 0.066 3.917; H 0.488 0.825 4.899; O 2.474 2.471 1.870; H 1.544 2.126 1.756; H 2.406 3.241 2.453; O -2.782 -2.729 -1.755; H -1.902 -2.392 -1.492; H -3.407 -1.995 -1.569; O -5.698 5.008 1.022; H -4.960 4.373 0.850; H -5.472 5.793 0.502"}], "run_times": ["a search by a learned potential (OrbMol-v2, with a cheap continuum), with single points by B3LYP-D4 in C-PCM water in PySCF (33 atoms): 582 s on 16 vCPUs (AMD EPYC).", "relaxation of the likeliest forms by B3LYP-D4 in C-PCM water, in PySCF (27 atoms): 961 s on 8 vCPUs (AMD EPYC).", "a search by a learned potential (OrbMol-v2, with a cheap continuum), with single points and forces by B3LYP-D4 in C-PCM water in PySCF, 3 runs (30 to 45 atoms): 602 to 1,634 s each on 16 vCPUs (AMD EPYC, Intel Xeon).", "a search by a learned potential (OrbMol-v2, with a cheap continuum), with single points by B3LYP-D4 in C-PCM water in PySCF, 2 runs (3 to 15 atoms): 18 to 187 s each on 8 vCPUs (AMD EPYC).", "relaxation of the likeliest forms by B3LYP-D4 in C-PCM water, in PySCF, 3 runs (3 to 15 atoms): 17 to 230 s each on 4 vCPUs (AMD EPYC).", "vibrations by B3LYP-D4 in C-PCM water, in PySCF, 3 runs (3 to 15 atoms): 5 to 261 s each on 4 vCPUs (AMD EPYC).", "def2-TZVPD single points in PySCF, in four functionals in SMD water, and in ωB97M-V also in C-PCM and a vacuum, 10 runs (3 to 24 atoms): 11 to 1,084 s each on 4 vCPUs (AMD EPYC, Intel Xeon).", "def2-TZVPD single points in PySCF, in four functionals in SMD water, and in ωB97M-V also in C-PCM and a vacuum, 5 runs (27 to 36 atoms): 592 to 2,174 s each on 8 vCPUs (AMD EPYC, Intel Xeon).", "vibrations by B3LYP-D4 in C-PCM water, in PySCF, 2 runs (21 to 24 atoms): 451 to 763 s each on 16 vCPUs (AMD EPYC).", "a search for forms with more bound waters by a learned potential (OrbMol-v2, with a cheap continuum), with single points by B3LYP-D4 in C-PCM water in PySCF, 2 runs (30 to 39 atoms): 171 to 254 s each on 8 vCPUs (AMD EPYC).", "a search of outer waters by a learned potential (OrbMol-v2, with a cheap continuum), 10 runs (51 to 72 atoms): 573 to 2,261 s each on 32 vCPUs (AMD EPYC, Intel Xeon).", "relaxation with outer waters by B3LYP-D4 in C-PCM water, in PySCF, 8 runs (51 to 60 atoms): 490 to 1,308 s each on 16 vCPUs (AMD EPYC, Intel Xeon).", "a search of outer waters by a learned potential (OrbMol-v2, with a cheap continuum), with a closed-shell stand-in for the centre, 4 runs (60 to 72 atoms): 1,011 to 2,621 s each on 32 vCPUs (AMD EPYC, Intel Xeon).", "def2-TZVPD single points in PySCF, in three functionals in SMD water, 2 runs (60 to 63 atoms): 1,003 to 1,534 s each on 32 vCPUs (AMD EPYC).", "relaxation with outer waters by B3LYP-D4 in C-PCM water, in PySCF, 6 runs (63 to 72 atoms): 780 to 2,451 s each on 32 vCPUs (AMD EPYC, Intel Xeon).", "vibrations with outer waters by B3LYP-D4 in C-PCM water, in PySCF, 14 runs (51 to 72 atoms): 1,155 to 10,352 s each on 32 vCPUs (AMD EPYC, Intel Xeon).", "a search by a learned potential (OrbMol-v2, with a cheap continuum), with single points and forces by B3LYP-D4 in C-PCM water in PySCF (15 atoms): 188 s on 8 vCPUs (AMD EPYC).", "def2-TZVPD single points in PySCF, in three functionals in SMD water, 6 runs (51 atoms): 824 to 1,253 s each on 16 vCPUs (AMD EPYC).", "relaxation of the likeliest forms by B3LYP-D4 in C-PCM water, in PySCF (39 atoms): 1,553 s on 16 vCPUs (AMD EPYC).", "vibrations by B3LYP-D4 in C-PCM water, in PySCF, 2 runs (33 to 36 atoms): 1,253 to 1,960 s each on 32 vCPUs (AMD EPYC, Intel Xeon).", "def2-TZVPD single points in PySCF, in three functionals in SMD water, 2 runs (69 to 72 atoms): 1,511 to 1,564 s each on 60 vCPUs (AMD EPYC)."]}